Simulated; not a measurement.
{"formula": "YSbO4", "space_group": "P-1", "property": "large polarons", "method": {"name": "r²SCAN, by Fröhlich's model and Feynman's solution of it, from the band masses, the Born charges and the vibrations at Γ", "program": "dft", "known_error": "In our tests on six simple semiconductors and halides, the electrons' coupling lay within 20% of the value that follows from measurements in five (listed by Devreese, arXiv:cond-mat/0004497) and was half of it in CuCl (whose measured phonon we took from memory), and holes, edges of d or f bands and compounds of Pb, Bi or Po weren't tested."}, "notes": ["Spin–orbit coupling is left out. Where an edge is made of the levels of Sb, other than s levels, it can change that carrier's mass severalfold, and the other values change with the mass.", "Masses are in electron masses, at the polar phonons' energy from each band edge, and α is the Fröhlich coupling. The model leaves out short-range forces, which can trap a carrier whatever its α.", "Here k is in the reciprocal vectors of the cell that is given.", "The remaining notes are on the crystal's structure and ground state.", "The gap in r²SCAN is typically 20 to 30% too narrow, by our tests."], "structure": {"cell": {"a": 5.35, "b": 7.482, "c": 7.589, "alpha": 81.04, "beta": 88.25, "gamma": 89.72}, "sites": [["Y", "2i", 0.2149, 0.3926, 0.3435], ["Y", "2i", 0.2655, 0.8885, 0.3651], ["Sb", "2i", 0.2379, 0.3047, 0.8364], ["Sb", "2i", 0.2749, 0.8072, 0.8364], ["O", "2i", 0.0078, 0.8807, 0.6703], ["O", "2i", 0.0382, 0.3261, 0.6152], ["O", "2i", 0.0876, 0.8082, 0.0641], ["O", "2i", 0.1304, 0.5605, 0.8316], ["O", "2i", 0.3862, 0.0596, 0.8284], ["O", "2i", 0.4028, 0.3044, 0.0668], ["O", "2i", 0.4722, 0.6225, 0.3153], ["O", "2i", 0.4901, 0.8241, 0.613]], "relaxed_in": "r²SCAN", "starting_structure": "a calculated one from the Materials Project"}, "values": {"electron_frohlich_coupling": 1.91, "electron_polaron_binding_meV": 131, "electron_polaron_mass_m_e": 0.81, "hole_frohlich_coupling": 8.61, "hole_polaron_binding_meV": null, "hole_polaron_mass_m_e": null, "mean_longitudinal_polar_phonon_meV": 67}, "ground_state": {"method": "r²SCAN", "program": "dft", "energy_above_hull_meV_per_atom": 0, "magnetic_order": "none"}, "notes_on_the_results": {"notes": ["ε∞ is 4.01 and ε₀ is 13.9, and 1/ε∞ − 1/ε₀, as a mean over directions, is 0.177. The longitudinal polar modes that screen most lie between 26 and 97 meV. One mean stands for them only roughly.", "Electrons, at Γ: the conductivity mass is 0.56, and α uses ⟨√m⟩² = 0.54. Summed over the polar modes, α is 1.91, and with a mean phonon of 67 meV the length √(ħ/2mω) is 10.3 Å. The polaron is bound by 131 meV, and its mass is 0.81.", "Holes, at a point near k = (0, 0.5, 0.25): the conductivity mass is 13, and α uses ⟨√m⟩² = 11. Summed over the polar modes, α is 8.61, and with a mean phonon of 67 meV the length √(ħ/2mω) is 2.3 Å. The polaron is bound by 717 meV, and its mass is 660. By direction and band, the masses run from about 6.8 to 27 or more, so one mass stands for them only roughly. The polaron's binding and mass count as no value, since so strongly coupled a carrier may well trap itself and hop, which a large polaron's model doesn't describe. Many carriers would lie further from the edge than the band was followed, so the conductivity mass and the polaron's mass are rough.", "Each band within 0.12 eV of an edge is calculated out to 0.4 Å⁻¹ from it, and interpolated smoothly between the calculated directions. The conductivity mass is from the carriers' mean squared speed in those bands, by Boltzmann's weights. Their kT is set to two fifths of the phonons' energy, so that a parabolic band's current would be carried at that energy.", "For the coupling and the range of masses, a band is taken as a parabola in each direction, which understates α and the polaron's mass where it flattens further out. Where it doesn't reach the phonons' energy, the parabola is fitted where it comes nearest to that, and is rough. In the coupling, a split-off band counts by its Boltzmann factor at 300 K, or is left out if it's over 0.04 eV away and flat in some direction. A polaron's mass is the conductivity mass times the factor that Feynman's whole solution gives for the ellipsoid that best fits its band."]}, "run_times": {"this_property": ["r²SCAN DFPT Γ-point phonons, permittivity and Born charges with their ground state (24 atoms, 36 k-points, further k-points of its own for the field's response): 49 s on 16 vCPUs (AMD EPYC).", "r²SCAN single point with band energies, 2 runs (24 atoms, 36 k-points): 11 s (bands at 189 k-points) and 16 s (bands at 392 k-points) on 16 vCPUs (AMD EPYC).", "Together these used 20 vCPU-minutes."]}}